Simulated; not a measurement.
{"formula": "NaFe2(HPO4)(PO4)", "space_group": "P-1", "property": "relaxed structure and formation energy", "method": {"name": "r²SCAN+U (U = 2.5 eV on Fe)", "program": "dft", "known_error": "On oxides and halides with a U in our tests, it missed measured formation enthalpies by 0.03 eV per atom and volumes by 1% on average. Its competing phases and elements may have used any of our builds. Put on one zero, their energies agreed within 0.13 meV per atom in nine of ten, but about one magnetic run in fifty ended in another state."}, "notes": ["The hull is built from a list of measured and predicted phases of these elements, in the same method. Most of those were relaxed by a learned potential and then loosely by DFT, which in a few left the potential's cell as it was.", "The energies of the metals with a U, and of O₂, F₂ and Cl₂, each have a shift that is fitted to measured formation enthalpies.", "A label such as Fe1 counts that element's sites, in the structure's order.", "The formation energy is relative to bcc Na, Fe's fitted energy, H₂ molecules, black P (measured enthalpies usually start from red P or else from white P, which lies higher) and O₂'s fitted energy.", "Our list of phases has no other structure of this formula, so none was compared.", "In our tests on oxides, the gap in r²SCAN with a U missed measured ones by 0.5 eV on average, and was about as often too wide as too narrow.", "r²SCAN+U can choose the wrong magnetic order, or give one to a crystal that really has none."], "caution": "Some of these results are doubtful; see the notes after them.", "values": {"formation_energy_eV_per_atom": -2.131, "energy_above_hull_meV_per_atom": 22, "band_gap_eV": 3.02, "gap_is_direct": false, "least_direct_gap_eV": 3.14, "density_g_per_cm3": 2.94, "volume_Å3_per_atom": 13.13, "magnetic_order": "ferrimagnetic", "kind_of_order_is_decided_in_this_method": true, "net_moment_μB_per_formula_unit": 0.0, "dimensions_of_bonding": 3, "is_polar": false, "nearest_neighbours_Å": {"H–O": 1.01, "P–O": 1.53, "Fe–O": 1.95, "Na–O": 2.35}, "neighbours": {"Na": "6 O at 2.35 to 2.77 Å [1 more O at 3.24 Å]", "Fe1": "5 O (4 at 1.96 to 2.08 and 1 at 2.50 Å) [distorted FeO₅ trigonal bipyramid]", "Fe2": "4 O at 1.95 to 2.02 Å [FeO₄ tetrahedron, angles 101 to 127°]", "H": "1 O at 1.01 Å, facing 1 O at 1.60 Å (O–H···O 179°)", "P1 and P2": "4 O at 1.53 to 1.58 Å", "O1, O7 and O8": "1 P at 1.53 Å, 1 Fe at 1.95 to 2.01 Å (P–O–Fe 115 to 137°) and 1 Na at 2.35 to 2.42 Å", "O2": "1 P at 1.55 Å, 2 Fe at 2.02 and 2.50 Å and 1 Na at 2.49 Å", "O3": "1 P at 1.56 Å and 2 Fe at 2.02 and 2.08 Å", "O4": "1 H at 1.01 Å, 1 P at 1.58 Å and 1 Na at 2.38 Å", "O5": "1 P at 1.53 Å, 1 Fe at 1.96 Å (P–O–Fe 139°) and 1 Na at 2.77 Å", "O6": "1 P at 1.53 Å and 1 Fe at 2.06 Å (P–O–Fe 132°)"}, "shortest_distances_of_other_pairs_Å": {"Na–P": 3.03, "Na–Fe": 3.45, "Fe–Fe": 3.45}, "lowest_mixture_of_other_formulas": [{"formula": "NaFePO4", "space_group": "Pnma", "share_of_atoms": 0.5, "formation_energy_eV_per_atom": -2.311, "structure_is_from": "the Materials Project"}, {"formula": "Fe2P2O7·2H2O", "space_group": "P2_1/c", "share_of_atoms": 0.304, "formation_energy_eV_per_atom": -1.842, "structure_is_from": "the Materials Project"}, {"formula": "Fe2P2O7", "space_group": "P2_1/c", "share_of_atoms": 0.196, "formation_energy_eV_per_atom": -2.231, "structure_is_from": "the Materials Project"}], "energy_above_that_mixture_meV_per_atom": 22}, "measured": ["The calculation began from the structure of COD 4504483 (Zhao et al., Crystal Growth & Design, 2006, doi:10.1021/cg050142a).", "Measured: volume 12.91 Å³/atom (293 K, diffraction)."], "structure": {"cell": {"a": 5.192, "b": 8.502, "c": 8.865, "alpha": 94.52, "beta": 100.7, "gamma": 105.29}, "sites": [["Na", "2i", 0.0744, 0.313, 0.3132], ["Fe", "2i", 0.1839, 0.8804, 0.0931], ["Fe", "2i", 0.2779, 0.3961, 0.7271], ["H", "2i", 0.4257, 0.9383, 0.624], ["P", "2i", 0.3518, 0.7473, 0.4264], ["P", "2i", 0.3782, 0.2571, 0.063], ["O", "2i", 0.1002, 0.6004, 0.365], ["O", "2i", 0.1896, 0.1184, 0.1289], ["O", "2i", 0.207, 0.2587, 0.899], ["O", "2i", 0.3036, 0.8238, 0.5841], ["O", "2i", 0.3478, 0.7736, 0.9469], ["O", "2i", 0.38, 0.8793, 0.3172], ["O", "2i", 0.3892, 0.3085, 0.5395], ["O", "2i", 0.4168, 0.4177, 0.166]], "relaxed_in": "r²SCAN+U (U = 2.5 eV on Fe)", "before_relaxation": {"source": "a measured one from the Crystallography Open Database", "space_group": "P-1", "cell": {"a": 5.12, "b": 8.623, "c": 8.796, "alpha": 96.93, "beta": 100.45, "gamma": 105.75}, "sites": [["Na", "2i", 0.0908, 0.3135, 0.3114], ["Fe", "2i", 0.1695, 0.8826, 0.1069], ["Fe", "2i", 0.2787, 0.388, 0.7404], ["H", "2i", 0.3315, 0.7589, 0.647], ["P", "2i", 0.3391, 0.7443, 0.4185], ["P", "2i", 0.4088, 0.2497, 0.0603], ["O", "2i", 0.0864, 0.5953, 0.3487], ["O", "2i", 0.2251, 0.1155, 0.1272], ["O", "2i", 0.2277, 0.2405, 0.8935], ["O", "2i", 0.2942, 0.8152, 0.5824], ["O", "2i", 0.311, 0.7738, 0.9503], ["O", "2i", 0.3595, 0.8796, 0.3201], ["O", "2i", 0.3945, 0.3043, 0.5544], ["O", "2i", 0.4427, 0.4113, 0.164]]}}, "notes_on_the_results": {"notes": ["DFT reaches this structure both by itself and after a learned potential has taken the relaxation's first steps. No distortion of lower symmetry was looked for, except any that an order of spins or orbitals brings, so the crystal may be unstable against one.", "Through its 6 O, Na shares edges with 1 Fe and 1 P, and corners with 4 Fe and 4 P. Through its 5 O, Fe1 shares edges with 1 Na, 1 Fe and 1 P, and corners with 1 Na, 1 Fe (Fe–O–Fe 122°) and 3 P. Through its 4 O, Fe2 shares corners with 3 Na, 1 Fe (Fe–O–Fe 122°) and 4 P. Through its 4 O, P1 shares corners with 3 Na and 3 Fe. Through its 4 O, P2 shares edges with 1 Na and 1 Fe, and corners with 1 Na and 4 Fe.", "Its opposed Fe moments are equal, as in an antiferromagnet, and it counts as ferrimagnetic only because no symmetry relates their sites.", "Occupations of the d shells' natural orbitals, out of 1 for each spin, with U = 2.5 eV on Fe: Fe1, majority 1.00 × 3, 0.99 × 2 and minority 0.99, 0.09, 0.07, 0.06, 0.04; Fe2, majority 1.00 × 2, 0.99 × 3 and minority 0.98, 0.10, 0.06, 0.05, 0.04.", "The electrons with a U may settle in several states, and this is the lowest that a search found in this cell.", "The band gap runs from the top of the valence bands at the zone-boundary point k = (0, 0.5, −0.5) in the spin of the positive moments to the bottom of the conduction bands at Γ in the other. The least direct gap within one spin lies at Γ. Here k is in the reciprocal axes of the conventional cell."]}, "run_times": {"relaxation_and_ground_state": ["The learned potential PET-OMat, first guess at the structure, which DFT may not use (28 atoms): 20 s on 4 vCPUs (AMD EPYC).", "r²SCAN+U single point, 50 runs (spin-polarised): from 9 s (28 atoms, 18 k-points, light settings) to 64 s (56 atoms, 60 k-points) on 16 vCPUs (AMD EPYC), summing to 16 min.", "r²SCAN+U single point (28 atoms, 24 k-points, light settings): 12 s on 4 vCPUs (AMD EPYC).", "r²SCAN+U search for the lowest filling of the orbitals, 3 runs (28 atoms, spin-polarised, light settings): from 29 s (12 k-points) to 5.7 min (8 k-points) on 4 vCPUs (AMD EPYC), summing to 11 min.", "r²SCAN+U relaxation, 2 runs (28 atoms, spin-polarised): 38 s (24 k-points, 9 steps) and 79 s (20 k-points, 19 steps) on 16 vCPUs (AMD EPYC).", "r²SCAN+U single point with band energies, 2 runs (28 atoms, 120 k-points, spin-polarised): 40 s (bands at 22 k-points) and 70 s (bands at 113 k-points) on 16 vCPUs (AMD EPYC).", "Together these used 6.0 vCPU-hours."]}}